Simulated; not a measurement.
{"series": "Loss of Me from ZrMeZ3 as a radical, in the gas", "what_changes": "the ligand Z, which stays", "about": "These values are gathered from the members' own records, and the series may have further members that aren't given here. A pair of members is compared in the methods that have both. The methods disagree on it if two put it in opposite orders, each by more than any stated margin, and it's otherwise too close to tell if one is within that margin. Signs are counted likewise. A percentage is null where the mean size is within the margin. Agreement between methods doesn't show that they're right.", "quantities": [{"quantity": "the reaction's enthalpy at 298 K, in kJ/mol", "methods_and_checks": ["Single points, in Gaussian bases, on PBE0-D3(BJ) structures, with shared vibrational and spin–orbit terms. CCSD(T) is in a triple-zeta basis, with MP2's correction to quadruple zeta. A member may never have been made. The check that follows covers only the members that are marked as within it. On 30 measured transition metals' bond enthalpies (nearly all to F, Cl or methyl, and none of them to Zr or Hf), ωB97M-V is off by a mean of 18 kJ/mol (4.8%), and passes the marks that were set beforehand."], "members": [{"member": "ZrMe4 (Z = Me)", "ωB97M-V": 316.1, "PBE0-D3(BJ)": 304.8, "r²SCAN-D4": 292.3, "ωB97M(2)": 313.2, "CCSD(T)": 312.8}, {"member": "ZrMeCl3 (Z = Cl)", "ωB97M-V": 293.9, "PBE0-D3(BJ)": 289.0, "r²SCAN-D4": 279.6, "ωB97M(2)": 293.4, "CCSD(T)": 291.5}, {"member": "ZrMe(NMe2)3 (Z = NMe2, dimethylamido)", "ωB97M-V": 314.2, "PBE0-D3(BJ)": 297.9, "r²SCAN-D4": 284.3, "ωB97M(2)": 310.4, "CCSD(T)": 305.8}, {"member": "ZrMe(OMe)3 (Z = OMe, methoxo)", "ωB97M-V": 301.5, "PBE0-D3(BJ)": 289.9, "r²SCAN-D4": 276.3, "ωB97M(2)": 297.7, "CCSD(T)": 296.0}], "agreement": {"margin": 4.0, "all methods": {"on_each_member's_sign": {"agree": 4, "disagree": 0}, "on_each_pair's_order": {"agree": 4, "disagree": 0, "too_close_to_tell": 2}}, "PBE0-D3(BJ) against ωB97M-V": {"on_each_member's_sign": {"agree": 4, "disagree": 0}, "on_each_pair's_order": {"agree": 4, "disagree": 0, "too_close_to_tell": 2}, "mean_difference": -11.0, "mean_absolute_difference_as_percent_of_the_mean_size": 3.6, "mean_absolute_difference_in_changes_between_members_as_percent_of_their_mean_size": 43.5}, "r²SCAN-D4 against ωB97M-V": {"on_each_member's_sign": {"agree": 4, "disagree": 0}, "on_each_pair's_order": {"agree": 4, "disagree": 0, "too_close_to_tell": 2}, "mean_difference": -23.3, "mean_absolute_difference_as_percent_of_the_mean_size": 7.6, "mean_absolute_difference_in_changes_between_members_as_percent_of_their_mean_size": 60.8}, "ωB97M(2) against ωB97M-V": {"on_each_member's_sign": {"agree": 4, "disagree": 0}, "on_each_pair's_order": {"agree": 5, "disagree": 0, "too_close_to_tell": 1}, "mean_difference": -2.75, "mean_absolute_difference_as_percent_of_the_mean_size": 0.9, "mean_absolute_difference_in_changes_between_members_as_percent_of_their_mean_size": 13.6}, "CCSD(T) against ωB97M-V": {"on_each_member's_sign": {"agree": 4, "disagree": 0}, "on_each_pair's_order": {"agree": 5, "disagree": 0, "too_close_to_tell": 1}, "mean_difference": -4.9, "mean_absolute_difference_as_percent_of_the_mean_size": 1.6, "mean_absolute_difference_in_changes_between_members_as_percent_of_their_mean_size": 25.5}}}, {"quantity": "the length of the bond that breaks, in Å", "methods_and_checks": ["Relaxed in PBE0-D3(BJ), in the DFT code. On 33 measured gas-phase bond lengths, PBE0-D3(BJ) is off by a mean of 0.009 Å (0.5%), and passes the marks that were set beforehand."], "members": [{"member": "ZrMe4 (Z = Me)", "PBE0-D3(BJ)": 2.215}, {"member": "ZrMeCl3 (Z = Cl)", "PBE0-D3(BJ)": 2.174}, {"member": "ZrMe(NMe2)3 (Z = NMe2, dimethylamido)", "PBE0-D3(BJ)": 2.263}, {"member": "ZrMe(OMe)3 (Z = OMe, methoxo)", "PBE0-D3(BJ)": 2.242}]}]}